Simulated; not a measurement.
{"formula": "Ca2Ir4SnGe3", "space_group": "P-4m2", "property": "electric field gradients and quadrupole couplings", "method": {"name": "r²SCAN", "program": "dft", "known_error": "These runs use's own PAW data, which differ from the ground state's."}, "notes": ["The gradients are for atoms at rest. Vzz is the tensor's principal value of largest size. A coupling is the size of eQVzz/h, for the isotope's tabulated quadrupole moment Q (Stone, IAEA, INDC(NDS)-0833, 2021). A site's number counts its element's sites in the structure's order.", "Spin–orbit coupling is left out, which can move the gradients at and beside Ir and Sn. In our tests it moved some heavy elements' by next to nothing, and Bi's in Bi₂Se₃ by over half."], "caution": "Some of these results are doubtful; see the notes after them.", "structure": {"cell": {"a": 4.227, "c": 10.482}, "sites": [["Ca", "2g", 0, 0.5, 0.2386], ["Ir", "1a", 0, 0, 0], ["Ir", "1b", 0.5, 0.5, 0], ["Ir", "2g", 0, 0.5, 0.6417], ["Sn", "1c", 0.5, 0.5, 0.5], ["Ge", "1d", 0, 0, 0.5], ["Ge", "2g", 0, 0.5, 0.8756]], "relaxed_in": "r²SCAN", "starting_structure": "a calculated one from the Alexandria database"}, "values": {"sites": {"Ca": {"Vzz_1e21_V_per_m2": 1.03, "asymmetry": 0.17, "isotope": "43Ca", "quadrupole_coupling_size_MHz": 1.02, "highest_NQR_line_MHz": 0.218}, "Ir1": {"Vzz_1e21_V_per_m2": 14.6, "asymmetry": 0.0, "Vzz_axis": "along c", "isotope": "191Ir", "quadrupole_coupling_size_MHz": 287, "highest_NQR_line_MHz": 144}, "Ir2": {"Vzz_1e21_V_per_m2": 14.3, "asymmetry": 0.0, "Vzz_axis": "along c", "isotope": "191Ir", "quadrupole_coupling_size_MHz": 282, "highest_NQR_line_MHz": 141}, "Ir3": {"Vzz_1e21_V_per_m2": -16.3, "asymmetry": 0.13, "Vzz_axis": "along c (towards a neighbouring Ge)", "isotope": "191Ir", "quadrupole_coupling_size_MHz": 322, "highest_NQR_line_MHz": 161}, "Sn": {"Vzz_1e21_V_per_m2": -11.7, "asymmetry": 0.0}, "Ge1": {"Vzz_1e21_V_per_m2": -5.57, "asymmetry": 0.0, "isotope": "73Ge", "quadrupole_coupling_size_MHz": 26.4, "highest_NQR_line_MHz": 4.4}, "Ge2": {"Vzz_1e21_V_per_m2": -6.24, "asymmetry": 0.02, "isotope": "73Ge", "quadrupole_coupling_size_MHz": 29.6, "highest_NQR_line_MHz": 4.93}}}, "ground_state": {"method": "r²SCAN", "program": "dft", "energy_above_hull_meV_per_atom": 47, "magnetic_order": "none"}, "notes_on_the_results": {"notes": ["By Löwdin's projections in the DFT code, Ir1's d orbitals hold 8.14 electrons, and dxy + dx²−y² − (dxz + dyz)/2 − dz² is −0.26, with z along the axis of Vzz; Ir2's d orbitals hold 8.14 electrons, and dxy + dx²−y² − (dxz + dyz)/2 − dz² is −0.26, with z along the axis of Vzz; Ir3's d orbitals hold 8.24 electrons, and dxy + dx²−y² − (dxz + dyz)/2 − dz² is +0.08, with z along the axis of Vzz. These counts move charge from anions to cations, so they compare only between sites with like neighbours, and to about 0.03 electron. A positive imbalance makes Vzz more positive, but uneven p orbitals, which aren't counted, often outweigh it.", "The gradient at Ir1, Ir2 and Ir3 is less sure than the known error says.", "At Ca, Sn, Ge1 and Ge2, a coarser mesh of k-points may change the gradient by up to a quarter, or by 0.04 × 10²¹ V/m² where it is small."]}, "run_times": {"this_property": ["r²SCAN single point with electric field gradients (10 atoms, 2,250 k-points): 3.0 min on 4 vCPUs (Intel Xeon).", "r²SCAN single point with electric field gradients on a coarser k-mesh as a check (10 atoms, 968 k-points): 49 s on 4 vCPUs (Intel Xeon).", "r²SCAN single point (10 atoms, 486 k-points): 56 s on 4 vCPUs (AMD EPYC).", "Together these used 19 vCPU-minutes."]}}